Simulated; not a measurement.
{"material": "amorphous Dy₀.₇Ta₀.₃O₁.₅₄N₀.₁₇ on GaAs", "family": "amorphous insulators on silicon, germanium and other cubic channels", "design": {"channel": "GaAs", "host": "Dy", "guest": "Ta", "share": 0.3, "nitrogen": 0.1}, "what": "one cell of amorphous Dy₀.₇Ta₀.₃O₁.₅₄N₀.₁₇", "formula": "Dy25Ta11N6O56", "method": "Quenched from the melt with the learned potential PET-MAD, which also gave the vibrations, and relaxed with its cell in r²SCAN (our DFT code). The gap with vibrations is from one snapshot, so its difference from the gap at rest is noisy. A gap is at Γ. It passes over one filled level for every 20 anions, and up to as many empty ones that are spread over fewer than ten atoms. The optical permittivity is from r²SCAN in VASP.", "check_against_measurements": {"summary": "This method failed its check, against internal photoemission from one group on 12 channels and photoemission from seven groups on silicon. Between channels, a change in the insulator's conduction edge over the channel's valence edge was 0.68 eV off (root mean square), where 0.5 was allowed and predicting no change gives 0.70. A change of insulator was 0.69 eV off for electrons, against 0.64, and 0.87 for holes, against 0.92. Without silica, both were about twice as far off as predicting no change. Against internal photoemission, the conduction edges of insulators other than silica lay 0.5 eV too low on silicon, on average, and 0.5 eV too high on germanium. Barriers for holes were 0.7 eV too high on average, and Al₂O₃'s and HfO₂'s on silicon 0.9 to 2.3 eV too high. Nine of the alloy channels weren't compared, SiGe among them. The channel's gap, which the barrier for electrons subtracts, is unchecked, as are the density, the permittivity and the bonds.", "properties": {}}, "known_limit": "Where our DFT code holds a lanthanide's 4f shell in the core, it uses pslibrary's PAW files with an added f projector. That projector was set by agreement with VASP, so a repeat in VASP isn't wholly independent.", "caveats": ["The learned potential treated Dy as Y. DFT has Dy with its 4f shell in the core, so the edges leave out any 4f levels.", "By our own rule, a cell is partly crystallised if its cations' strongest Bragg peak is over half a perfect crystal's. Glassy ones have 0.15 to 0.4 of it, and some lie between.", "The hybrid's gaps of these glasses can miss those of real films by about 2 eV either way. Silica's is 9.9 eV against a measured 8.9 (Afanas'ev and Stesmans, 2000)."], "quench_ps": 14.1, "partly_crystallised": false, "density_g_cm3": 8.281, "optical_permittivity_zz": 4.136, "gap_ev": {"r2scan": 3.767, "hse06": 4.712, "dielectric_dependent_pbe0": 5.396, "dielectric_dependent_pbe0_with_vibrations": 5.099}, "cations": {"Dy": {"anions_around": 6.52, "median_bond_angstrom": 2.311}, "Ta": {"anions_around": 5.455, "median_bond_angstrom": 1.968}}, "largest_force_left_ev_angstrom": 0.041, "structure_from_learned_potential": {"lattice_angstrom": [[11.256, 0.0, 0.0], [0.0, 11.256, 0.0], [0.0, 0.0, 11.256]], "sites_fractional": [["O", 0.5475, 0.9018, 0.5564], ["Dy", 0.8143, 0.2294, 0.4653], ["Dy", 0.752, 0.1888, 0.1554], ["N", 0.8071, 0.2071, 0.9526], ["Dy", 0.8422, 0.9392, 0.3759], ["Dy", 0.5839, 0.7221, 0.4401], ["O", 0.3267, 0.2424, 0.0872], ["O", 0.287, 0.4129, 0.4959], ["Ta", 0.6573, 0.1372, 0.893], ["O", 0.7289, 0.1014, 0.3257], ["O", 0.596, 0.9883, 0.7997], ["O", 0.4908, 0.3029, 0.4547], ["O", 0.9273, 0.8181, 0.2247], ["N", 0.0856, 0.9044, 0.0132], ["Ta", 0.0363, 0.1838, 0.2659], ["Dy", 0.2047, 0.3851, 0.1568], ["O", 0.897, 0.9136, 0.8231], ["O", 0.8037, 0.9525, 0.5822], ["O", 0.9151, 0.541, 0.4348], ["Dy", 0.8745, 0.2675, 0.7535], ["O", 0.7301, 0.1443, 0.7326], ["Dy", 0.8728, 0.5279, 0.6302], ["O", 0.4112, 0.7059, 0.5984], ["O", 0.279, 0.7235, 0.0569], ["O", 0.1553, 0.0495, 0.2327], ["O", 0.1597, 0.7994, 0.2331], ["O", 0.0373, 0.2702, 0.1097], ["O", 0.157, 0.5183, 0.3021], ["O", 0.0752, 0.5265, 0.6327], ["Dy", 0.4088, 0.367, 0.8333], ["N", 0.1708, 0.211, 0.5817], ["Dy", 0.1229, 0.4868, 0.8252], ["O", 0.8947, 0.7069, 0.7141], ["Dy", 0.9891, 0.8686, 0.6477], ["N", 0.5235, 0.2285, 0.9307], ["O", 0.1043, 0.4902, 0.0214], ["O", 0.5022, 0.522, 0.9306], ["Ta", 0.6563, 0.0059, 0.6345], ["Dy", 0.0437, 0.6853, 0.3562], ["O", 0.369, 0.0872, 0.4751], ["Ta", 0.0586, 0.9256, 0.1751], ["Dy", 0.3416, 0.879, 0.5233], ["Dy", 0.0797, 0.6818, 0.0425], ["O", 0.6633, 0.5918, 0.5755], ["Dy", 0.7533, 0.7329, 0.165], ["Ta", 0.4491, 0.1351, 0.0758], ["O", 0.7576, 0.8479, 0.003], ["Dy", 0.9147, 0.4145, 0.0269], ["O", 0.9654, 0.1002, 0.3992], ["O", 0.9708, 0.8226, 0.4687], ["Dy", 0.3576, 0.8648, 0.1904], ["Ta", 0.5959, 0.4319, 0.5349], ["O", 0.6982, 0.8234, 0.3262], ["N", 0.53, 0.7353, 0.1073], ["O", 0.1342, 0.6912, 0.8553], ["O", 0.6298, 0.0508, 0.0417], ["Ta", 0.8237, 0.7621, 0.8647], ["Dy", 0.2506, 0.8624, 0.8815], ["O", 0.1921, 0.8525, 0.6678], ["Ta", 0.8377, 0.4692, 0.2975], ["O", 0.4221, 0.7493, 0.8784], ["O", 0.944, 0.3215, 0.5819], ["Ta", 0.4232, 0.6338, 0.0326], ["O", 0.2035, 0.7016, 0.4672], ["Dy", 0.567, 0.4344, 0.2341], ["O", 0.3105, 0.531, 0.7779], ["Dy", 0.223, 0.6576, 0.655], ["Dy", 0.5348, 0.1279, 0.3642], ["O", 0.4092, 0.7846, 0.3597], ["Dy", 0.9515, 0.0512, 0.9505], ["Dy", 0.5105, 0.6267, 0.7456], ["Dy", 0.0917, 0.3892, 0.4745], ["O", 0.2127, 0.3125, 0.8492], ["O", 0.4389, 0.0375, 0.2231], ["O", 0.394, 0.9768, 0.0095], ["O", 0.5557, 0.2364, 0.1912], ["Dy", 0.3236, 0.5812, 0.3771], ["O", 0.7561, 0.3896, 0.1454], ["O", 0.9294, 0.5639, 0.1892], ["Ta", 0.1891, 0.1787, 0.7484], ["O", 0.8871, 0.6509, 0.9731], ["N", 0.919, 0.3151, 0.311], ["O", 0.5126, 0.5333, 0.4058], ["O", 0.0255, 0.1468, 0.7969], ["Dy", 0.5657, 0.8688, 0.9537], ["O", 0.7005, 0.3791, 0.3868], ["O", 0.6356, 0.1321, 0.5343], ["O", 0.9231, 0.437, 0.8287], ["O", 0.6666, 0.7328, 0.8184], ["O", 0.6986, 0.5791, 0.2698], ["O", 0.7315, 0.3702, 0.6173], ["O", 0.2534, 0.0399, 0.8026], ["Ta", 0.3329, 0.2462, 0.5355], ["O", 0.3737, 0.2285, 0.6951], ["O", 0.1671, 0.2718, 0.3202], ["O", 0.5064, 0.437, 0.6747], ["O", 0.9299, 0.0578, 0.1573], ["O", 0.388, 0.5143, 0.1656]]}, "structure_after_r2scan": {"lattice_angstrom": [[11.19, -0.069, -0.187], [-0.069, 11.083, -0.127], [-0.187, -0.127, 11.377]], "sites_fractional": [["O", 0.554, 0.8892, 0.5625], ["Dy", 0.813, 0.23, 0.46], ["Dy", 0.7492, 0.188, 0.1561], ["N", 0.8053, 0.2128, 0.9517], ["Dy", 0.8448, 0.9401, 0.3851], ["Dy", 0.5911, 0.7156, 0.4271], ["O", 0.3143, 0.2261, 0.0934], ["O", 0.2845, 0.4104, 0.5078], ["Ta", 0.6508, 0.1421, 0.8954], ["O", 0.7277, 0.0996, 0.3213], ["O", 0.6039, 0.9844, 0.8028], ["O", 0.4856, 0.2962, 0.459], ["O", 0.9293, 0.8261, 0.2387], ["N", 0.0871, 0.9063, 0.017], ["Ta", 0.0347, 0.1879, 0.2636], ["Dy", 0.2064, 0.3869, 0.1549], ["O", 0.9008, 0.9216, 0.8321], ["O", 0.8137, 0.9671, 0.5937], ["O", 0.919, 0.5394, 0.4369], ["Dy", 0.8624, 0.2696, 0.7479], ["O", 0.6988, 0.1635, 0.7334], ["Dy", 0.8734, 0.5307, 0.6284], ["O", 0.4049, 0.6883, 0.5894], ["O", 0.2856, 0.7213, 0.046], ["O", 0.156, 0.0523, 0.2399], ["O", 0.1605, 0.7945, 0.2271], ["O", 0.0334, 0.2709, 0.107], ["O", 0.1639, 0.5236, 0.3039], ["O", 0.0765, 0.5276, 0.6353], ["Dy", 0.4143, 0.3697, 0.8259], ["N", 0.1653, 0.2033, 0.5787], ["Dy", 0.1189, 0.4876, 0.8285], ["O", 0.8971, 0.7097, 0.7213], ["Dy", 0.9915, 0.8698, 0.6589], ["N", 0.5142, 0.2283, 0.9382], ["O", 0.099, 0.489, 0.0223], ["O", 0.5229, 0.5257, 0.9112], ["Ta", 0.6593, 0.0065, 0.6376], ["Dy", 0.0437, 0.6893, 0.357], ["O", 0.369, 0.0773, 0.4734], ["Ta", 0.0596, 0.9281, 0.1766], ["Dy", 0.3422, 0.8715, 0.5233], ["Dy", 0.0893, 0.6841, 0.0454], ["O", 0.6626, 0.593, 0.5708], ["Dy", 0.7613, 0.7304, 0.1663], ["Ta", 0.4447, 0.132, 0.0759], ["O", 0.7643, 0.848, 0.0102], ["Dy", 0.9069, 0.4202, 0.0232], ["O", 0.9667, 0.1051, 0.3957], ["O", 0.9634, 0.8156, 0.4816], ["Dy", 0.3653, 0.8489, 0.1881], ["Ta", 0.5925, 0.4283, 0.5286], ["O", 0.6994, 0.8266, 0.3219], ["N", 0.534, 0.7255, 0.1009], ["O", 0.1314, 0.6914, 0.8561], ["O", 0.6299, 0.0525, 0.0423], ["Ta", 0.831, 0.7663, 0.8727], ["Dy", 0.2537, 0.8649, 0.8855], ["O", 0.1998, 0.8549, 0.6775], ["Ta", 0.8335, 0.4706, 0.2991], ["O", 0.4261, 0.7502, 0.868], ["O", 0.9435, 0.3222, 0.5842], ["Ta", 0.4285, 0.6275, 0.0109], ["O", 0.2002, 0.7157, 0.4754], ["Dy", 0.5624, 0.4382, 0.2209], ["O", 0.3113, 0.5352, 0.7914], ["Dy", 0.2235, 0.6599, 0.6659], ["Dy", 0.533, 0.1252, 0.3612], ["O", 0.4105, 0.7754, 0.3602], ["Dy", 0.9648, 0.0678, 0.9545], ["Dy", 0.5214, 0.6302, 0.7364], ["Dy", 0.0881, 0.3884, 0.4775], ["O", 0.2171, 0.3172, 0.846], ["O", 0.4417, 0.0273, 0.2184], ["O", 0.3963, 0.9696, 0.0055], ["O", 0.5517, 0.2362, 0.1946], ["Dy", 0.3214, 0.5819, 0.406], ["O", 0.75, 0.395, 0.1444], ["O", 0.9222, 0.5736, 0.1975], ["Ta", 0.1848, 0.1807, 0.7473], ["O", 0.8921, 0.6485, 0.9768], ["N", 0.9163, 0.3165, 0.308], ["O", 0.5086, 0.5248, 0.3951], ["O", 0.0198, 0.158, 0.792], ["Dy", 0.5722, 0.8687, 0.9552], ["O", 0.6974, 0.3775, 0.3819], ["O", 0.6404, 0.1223, 0.5265], ["O", 0.9167, 0.4401, 0.8249], ["O", 0.674, 0.7363, 0.8201], ["O", 0.6951, 0.5851, 0.2785], ["O", 0.7309, 0.3687, 0.6093], ["O", 0.2407, 0.0462, 0.8172], ["Ta", 0.3267, 0.2368, 0.5355], ["O", 0.3713, 0.2207, 0.6934], ["O", 0.1688, 0.2777, 0.3204], ["O", 0.506, 0.4374, 0.6673], ["O", 0.9307, 0.0605, 0.1545], ["O", 0.3893, 0.4964, 0.1243]]}, "run_times": ["r²SCAN and HSE06 on the channel's crystal in our DFT code (8 atoms): 46 s on 16 vCPUs (Intel Xeon).", "melt, quench and vibrations of the glass with PET-MAD, 6 runs (98 atoms): 802 to 1,254 s each on 4 vCPUs (Intel Xeon).", "r²SCAN relaxation of the glass in our DFT code, 6 runs (98 atoms): 187 to 1,142 s each on 16 vCPUs (AMD EPYC, Intel Xeon).", "levels of the glass in our DFT code, once with HSE06 and twice with dielectric-dependent PBE0, 6 runs (98 atoms): 209 to 432 s each on 16 vCPUs (AMD EPYC, Intel Xeon).", "melt and quench of the insulator on the channel with PET-MAD, 10 runs (227 atoms): 581 to 1,130 s each on 16 vCPUs (AMD EPYC, Intel Xeon).", "r²SCAN relaxation of the stack in our DFT code, 10 runs (227 atoms): 309 to 1,082 s each on 16 vCPUs (AMD EPYC, Intel Xeon)."]}